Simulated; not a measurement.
{"formula": "TiFe4Pd", "space_group": "F-43m", "property": "relaxed structure and formation energy", "method": {"name": "r²SCAN", "program": "dft", "known_error": "On magnetic metals in our tests, it missed measured formation enthalpies by 0.08 eV per atom and volumes by 2% on average. Its competing phases and elements may have used any of our builds. Put on one zero, their energies agreed within 0.13 meV per atom in nine of ten, but about one magnetic run in fifty ended in another state."}, "notes": ["A learned potential took the relaxation's first steps, and DFT finished it. No distortion of lower symmetry was looked for, except any that an order of spins or orbitals brings, so the crystal may be unstable against one.", "The hull is built from a list of measured and predicted phases of these elements, in the same method. Most of those were relaxed by a learned potential and then loosely by DFT, which in a few left the potential's cell as it was.", "In our tests the cohesive energies of 22 transition metals missed by 0.4 eV per atom on average, and a compound carries its elements' errors in proportion.", "The states at the Fermi level are averaged over about 0.1 eV.", "The formation energy is relative to ω-Ti (lower in r²SCAN than its usual form), ferromagnetic bcc Fe and fcc Pd (ferromagnetic in r²SCAN, unlike the real metal; the moments lower that metal by about 10 meV per Pd atom).", "Our list of phases has no other structure of this formula, so none was compared.", "r²SCAN puts the magnetic metals Cr, Fe and Co too low in energy beside many of their compounds, so one that has been made can seem unstable, most of all where that element is among its competing phases. In our tests, the formation energies of CoSb, Co₂P, Zr₂Co, HfCo₂, FeGe, FeSi and Cr₃Si lay about 0.1 to 0.2 eV per atom above measured ones, but those of Pt's alloys with Cr or Fe (CrPt₃, FePt, FePt₃ and Fe₃Pt) lay about as far below.", "r²SCAN can give a metal moments that are too large, or that the real one lacks, and can choose the wrong order."], "values": {"formation_energy_eV_per_atom": -0.126, "energy_above_hull_meV_per_atom": 93, "cohesive_energy_eV_per_atom": 4.7, "band_gap_eV": 0.0, "states_at_fermi_level_per_eV_per_atom": 0.87, "unenhanced_sommerfeld_coefficient_mJ_per_K2_per_mol_of_atoms": 2.04, "density_g_per_cm3": 7.95, "volume_Å3_per_atom": 13.15, "magnetic_order": "ferrimagnetic", "kind_of_order_is_decided_in_this_method": true, "net_moment_μB_per_formula_unit": 9.27, "dimensions_of_bonding": 3, "is_polar": false, "nearest_neighbours_Å": {"Fe–Fe": 2.4, "Fe–Pd": 2.82, "Ti–Fe": 2.82}, "neighbours": {"Ti": "12 Fe at 2.82 Å and 4 Pd at 2.95 Å", "Fe": "6 Fe (3 at 2.40 and 3 at 2.42 Å), 3 Ti at 2.82 Å and 3 Pd at 2.82 Å [icosahedron]", "Pd": "12 Fe at 2.82 Å and 4 Ti at 2.95 Å"}, "lowest_mixture_of_other_formulas": [{"formula": "Fe", "share_of_atoms": 0.444}, {"formula": "TiFe2", "space_group": "Fd-3m", "share_of_atoms": 0.333, "formation_energy_eV_per_atom": -0.218, "structure_is_by_analogy": true}, {"formula": "TiPd3", "space_group": "P6_3/mmc", "share_of_atoms": 0.222, "formation_energy_eV_per_atom": -0.658, "structure_is_from": "the Materials Project"}], "energy_above_that_mixture_meV_per_atom": 93}, "structure": {"cell": {"a": 6.808}, "sites": [["Ti", "4a", 0, 0, 0], ["Fe", "16e", 0.6255, 0.6255, 0.6255], ["Pd", "4c", 0.25, 0.25, 0.25]], "relaxed_in": "r²SCAN", "before_relaxation": {"source": "a calculated one from the Alexandria database", "space_group": "F-43m", "cell": {"a": 6.751}, "sites": [["Ti", "4a", 0, 0, 0], ["Fe", "16e", 0.6258, 0.6258, 0.6258], ["Pd", "4c", 0.25, 0.25, 0.25]]}}, "notes_on_the_results": {"notes": ["The TiFe₂ in the mixture lies 7 meV per atom below a measured form, which is in space group P6_3/mmc (COD 1539904)."]}, "run_times": {"relaxation_and_ground_state": ["The learned potential PET-OMat, first guess at the structure, which DFT may not use (6 atoms): 9 s on 4 vCPUs (Intel Xeon).", "r²SCAN single point (6 atoms, 5×5×5 k-mesh, spin-polarised): 12 s on 4 vCPUs (Intel Xeon).", "r²SCAN relaxation (6 atoms, 8×8×8 k-mesh, spin-polarised, 5 steps): 18 s on 4 vCPUs (Intel Xeon).", "r²SCAN relaxation (12 atoms, 256 k-points, spin-polarised, 13 steps): 2.3 min on 16 vCPUs (Intel Xeon).", "r²SCAN single point, 13 runs: from 9 s (6 atoms, 8×8×8 k-mesh, light settings) to 70 s (12 atoms, 256 k-points, spin-polarised, light settings) on 4 vCPUs, summing to 6.5 min.", "r²SCAN single point, 2 runs (12 atoms, spin-polarised): 46 s (256 k-points, light settings) and 2.5 min (576 k-points) on 16 vCPUs (Intel Xeon).", "r²SCAN single point with band energies (6 atoms, 10×10×10 k-mesh, bands at 108 k-points, spin-polarised): 20 s on 4 vCPUs (AMD EPYC).", "Together these used 2.0 vCPU-hours."]}}